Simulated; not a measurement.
{"formula": "BaCdAs2O7", "space_group": "P-1", "property": "infrared spectrum", "method": {"name": "r²SCAN, from the harmonic vibrations at Γ and the Born charges", "program": "dft", "known_error": "In our tests of r²SCAN on 200 measured infrared and Raman lines of 41 crystals, half of the frequencies were within 1.6% and nine in ten within 7%, soft ones worst, but no intensity was compared with a measurement."}, "notes": ["By symmetry, the optical modes are 33Ag, seen in Raman spectra alone; and 30Au, seen in infrared spectra alone.", "Only a few kinds of bond are examined in naming a mode's motion, so it may also stretch others.", "The lines are at their harmonic, transverse frequencies. Stability away from Γ wasn't calculated. Intensities are areas, averaged over directions and for a mole of the formula as it's written. A relative one has the largest as 100, and is null where symmetry forbids the line. Only the main shares of the kinetic energy are given.", "The remaining notes are on the crystal's structure and ground state.", "The gap in r²SCAN is typically 20 to 30% too narrow, by our tests."], "caution": "Some of these results are doubtful; see the notes after them.", "structure": {"cell": {"a": 5.832, "b": 7.311, "c": 7.751, "alpha": 100.27, "beta": 90.7, "gamma": 97.48}, "sites": [["Ba", "2i", 0.1994, 0.2748, 0.4309], ["Cd", "2i", 0.1862, 0.1647, 0.8979], ["As", "2i", 0.2898, 0.6691, 0.8994], ["As", "2i", 0.3152, 0.777, 0.3144], ["O", "2i", 0.0922, 0.819, 0.891], ["O", "2i", 0.0955, 0.9048, 0.3174], ["O", "2i", 0.2146, 0.4569, 0.7796], ["O", "2i", 0.2841, 0.6161, 0.1138], ["O", "2i", 0.2877, 0.6459, 0.4697], ["O", "2i", 0.4223, 0.098, 0.6757], ["O", "2i", 0.4416, 0.2284, 0.1249]], "relaxed_in": "r²SCAN", "starting_structure": "a calculated one from the Materials Project"}, "values": {"infrared_active_lines": 30, "strongest_line_cm-1": 777, "its_intensity_km_per_mol": 764, "total_intensity_km_per_mol": 5516, "highest_polar_longitudinal_frequency_cm-1": 929, "lines": [{"frequency_cm-1": 46, "symmetry": "Ag", "relative_intensity": null, "raman_active": true, "kinetic_energy": "Ba 44%, Cd 26%, As 18%"}, {"frequency_cm-1": 55, "symmetry": "Au", "relative_intensity": 2, "raman_active": false, "kinetic_energy": "Cd 52%, Ba 33%"}, {"frequency_cm-1": 63, "symmetry": "Ag", "relative_intensity": null, "raman_active": true, "kinetic_energy": "Cd 40%, Ba 29%, As 19%"}, {"frequency_cm-1": 68, "symmetry": "Ag", "relative_intensity": null, "raman_active": true, "kinetic_energy": "Cd 44%, Ba 41%"}, {"frequency_cm-1": 76, "symmetry": "Au", "relative_intensity": 6, "raman_active": false, "kinetic_energy": "Ba 60%, Cd 26%"}, {"frequency_cm-1": 87, "symmetry": "Ag", "relative_intensity": null, "raman_active": true, "kinetic_energy": "Ba 45%, Cd 30%"}, {"frequency_cm-1": 93, "symmetry": "Ag", "relative_intensity": null, "raman_active": true, "kinetic_energy": "Ba 35%, Cd 26%, As 23%"}, {"frequency_cm-1": 97, "symmetry": "Au", "relative_intensity": 18, "raman_active": false, "kinetic_energy": "O 33%, As 30%, Cd 20%"}, {"frequency_cm-1": 110, "symmetry": "Ag", "relative_intensity": null, "raman_active": true, "kinetic_energy": "Ba 42%, As 26%, O 19%"}, {"frequency_cm-1": 116, "symmetry": "Au", "relative_intensity": 6, "raman_active": false, "kinetic_energy": "O 53%, Ba 26%, As 19%"}, {"frequency_cm-1": 117, "symmetry": "Ag", "relative_intensity": null, "raman_active": true, "kinetic_energy": "O 45%, As 33%"}, {"frequency_cm-1": 121, "symmetry": "Au", "relative_intensity": 14, "raman_active": false, "kinetic_energy": "O 47%, Cd 23%, Ba 16%"}, {"frequency_cm-1": 122, "symmetry": "Ag", "relative_intensity": null, "raman_active": true, "kinetic_energy": "O 44%, As 37%, Cd 16%"}, {"frequency_cm-1": 130, "symmetry": "Au", "relative_intensity": 12, "raman_active": false, "kinetic_energy": "O 32%, Cd 27%, Ba 24%"}, {"frequency_cm-1": 142, "symmetry": "Ag", "relative_intensity": null, "raman_active": true, "kinetic_energy": "O 47%, As 34%"}, {"frequency_cm-1": 145, "symmetry": "Ag", "relative_intensity": null, "raman_active": true, "kinetic_energy": "O 83%", "motion": "bends As₂O₇ groups"}, {"frequency_cm-1": 148, "symmetry": "Au", "relative_intensity": 6, "raman_active": false, "kinetic_energy": "As 29%, Cd 28%, O 24%"}, {"frequency_cm-1": 154, "symmetry": "Ag", "relative_intensity": null, "raman_active": true, "kinetic_energy": "O 72%, As 20%"}, {"frequency_cm-1": 156, "symmetry": "Au", "relative_intensity": 2, "raman_active": false, "kinetic_energy": "O 65%, As 28%"}, {"frequency_cm-1": 158, "symmetry": "Ag", "relative_intensity": null, "raman_active": true, "kinetic_energy": "O 33%, Cd 33%, As 25%"}, {"frequency_cm-1": 162, "symmetry": "Au", "relative_intensity": 5, "raman_active": false, "kinetic_energy": "O 79%"}, {"frequency_cm-1": 174, "symmetry": "Ag", "relative_intensity": null, "raman_active": true, "kinetic_energy": "O 44%, As 20%, Cd 18%"}, {"frequency_cm-1": 178, "symmetry": "Au", "relative_intensity": 4, "raman_active": false, "kinetic_energy": "O 39%, As 27%, Cd 24%"}, {"frequency_cm-1": 206, "symmetry": "Au", "relative_intensity": 7, "raman_active": false, "kinetic_energy": "O 60%, As 38%", "motion": "bends As₂O₇ groups"}, {"frequency_cm-1": 212, "symmetry": "Ag", "relative_intensity": null, "raman_active": true, "kinetic_energy": "O 60%, As 38%", "motion": "bends As₂O₇ groups"}, {"frequency_cm-1": 234, "symmetry": "Ag", "relative_intensity": null, "raman_active": true, "kinetic_energy": "O 79%", "motion": "bends As₂O₇ groups"}, {"frequency_cm-1": 247, "symmetry": "Au", "relative_intensity": 16, "raman_active": false, "kinetic_energy": "O 83%", "motion": "bends As₂O₇ groups"}, {"frequency_cm-1": 268, "symmetry": "Ag", "relative_intensity": null, "raman_active": true, "kinetic_energy": "O 86%", "motion": "bends As₂O₇ groups"}, {"frequency_cm-1": 275, "symmetry": "Au", "relative_intensity": 4, "raman_active": false, "kinetic_energy": "O 80%, As 19%", "motion": "bends As₂O₇ groups"}, {"frequency_cm-1": 289, "symmetry": "Au", "relative_intensity": 3, "raman_active": false, "kinetic_energy": "O 91%", "motion": "bends As₂O₇ groups"}, {"frequency_cm-1": 291, "symmetry": "Ag", "relative_intensity": null, "raman_active": true, "kinetic_energy": "O 84%, As 15%", "motion": "bends As₂O₇ groups"}, {"frequency_cm-1": 298, "symmetry": "Au", "relative_intensity": 3, "raman_active": false, "kinetic_energy": "O 92%", "motion": "bends As₂O₇ groups"}, {"frequency_cm-1": 302, "symmetry": "Ag", "relative_intensity": null, "raman_active": true, "kinetic_energy": "O 90%", "motion": "bends As₂O₇ groups"}, {"frequency_cm-1": 329, "symmetry": "Au", "relative_intensity": 15, "raman_active": false, "kinetic_energy": "O 70%, As 28%", "motion": "bends As₂O₇ groups"}, {"frequency_cm-1": 334, "symmetry": "Ag", "relative_intensity": null, "raman_active": true, "kinetic_energy": "O 77%, As 22%", "motion": "bends As₂O₇ groups"}, {"frequency_cm-1": 353, "symmetry": "Ag", "relative_intensity": null, "raman_active": true, "kinetic_energy": "O 81%, As 19%", "motion": "bends As₂O₇ groups"}, {"frequency_cm-1": 353, "symmetry": "Au", "relative_intensity": 46, "raman_active": false, "kinetic_energy": "O 82%, As 17%", "motion": "bends As₂O₇ groups"}, {"frequency_cm-1": 363, "symmetry": "Au", "relative_intensity": 6, "raman_active": false, "kinetic_energy": "O 80%, As 18%", "motion": "bends As₂O₇ groups"}, {"frequency_cm-1": 368, "symmetry": "Ag", "relative_intensity": null, "raman_active": true, "kinetic_energy": "O 82%, As 17%", "motion": "bends As₂O₇ groups"}, {"frequency_cm-1": 373, "symmetry": "Ag", "relative_intensity": null, "raman_active": true, "kinetic_energy": "O 83%", "motion": "bends As₂O₇ groups"}, {"frequency_cm-1": 374, "symmetry": "Au", "relative_intensity": 14, "raman_active": false, "kinetic_energy": "O 81%, As 18%", "motion": "bends As₂O₇ groups"}, {"frequency_cm-1": 388, "symmetry": "Au", "relative_intensity": 38, "raman_active": false, "kinetic_energy": "O 84%", "motion": "bends As₂O₇ groups"}, {"frequency_cm-1": 409, "symmetry": "Ag", "relative_intensity": null, "raman_active": true, "kinetic_energy": "O 87%", "motion": "bends As₂O₇ groups"}, {"frequency_cm-1": 416, "symmetry": "Ag", "relative_intensity": null, "raman_active": true, "kinetic_energy": "O 84%", "motion": "bends As₂O₇ groups"}, {"frequency_cm-1": 416, "symmetry": "Au", "relative_intensity": 57, "raman_active": false, "kinetic_energy": "O 88%", "motion": "bends As₂O₇ groups"}, {"frequency_cm-1": 454, "symmetry": "Au", "relative_intensity": 5, "raman_active": false, "kinetic_energy": "O 85%", "motion": "bends As₂O₇ groups"}, {"frequency_cm-1": 472, "symmetry": "Ag", "relative_intensity": null, "raman_active": true, "kinetic_energy": "O 91%", "motion": "bends As₂O₇ groups"}, {"frequency_cm-1": 539, "symmetry": "Au", "relative_intensity": 23, "raman_active": false, "kinetic_energy": "O 75%, As 25%", "motion": "stretches As–O symmetrically"}, {"frequency_cm-1": 551, "symmetry": "Ag", "relative_intensity": null, "raman_active": true, "kinetic_energy": "O 74%, As 26%", "motion": "stretches As–O symmetrically"}, {"frequency_cm-1": 748, "symmetry": "Ag", "relative_intensity": null, "raman_active": true, "kinetic_energy": "O 90%", "motion": "stretches As–O"}, {"frequency_cm-1": 749, "symmetry": "Au", "relative_intensity": 73, "raman_active": false, "kinetic_energy": "O 89%", "motion": "stretches As–O"}, {"frequency_cm-1": 777, "symmetry": "Au", "relative_intensity": 100, "raman_active": false, "kinetic_energy": "O 83%, As 17%", "motion": "stretches As–O antisymmetrically"}, {"frequency_cm-1": 785, "symmetry": "Ag", "relative_intensity": null, "raman_active": true, "kinetic_energy": "O 81%, As 19%", "motion": "stretches As–O antisymmetrically"}, {"frequency_cm-1": 826, "symmetry": "Au", "relative_intensity": 61, "raman_active": false, "kinetic_energy": "O 80%, As 20%", "motion": "stretches As–O antisymmetrically"}, {"frequency_cm-1": 834, "symmetry": "Ag", "relative_intensity": null, "raman_active": true, "kinetic_energy": "O 80%, As 20%", "motion": "stretches As–O antisymmetrically"}, {"frequency_cm-1": 837, "symmetry": "Ag", "relative_intensity": null, "raman_active": true, "kinetic_energy": "O 88%", "motion": "stretches As–O"}, {"frequency_cm-1": 839, "symmetry": "Au", "relative_intensity": 29, "raman_active": false, "kinetic_energy": "O 92%", "motion": "stretches As–O"}, {"frequency_cm-1": 851, "symmetry": "Ag", "relative_intensity": null, "raman_active": true, "kinetic_energy": "O 92%", "motion": "stretches As–O"}, {"frequency_cm-1": 852, "symmetry": "Au", "relative_intensity": 38, "raman_active": false, "kinetic_energy": "O 91%", "motion": "stretches As–O"}, {"frequency_cm-1": 867, "symmetry": "Au", "relative_intensity": 20, "raman_active": false, "kinetic_energy": "O 83%, As 16%", "motion": "stretches As–O antisymmetrically"}, {"frequency_cm-1": 870, "symmetry": "Ag", "relative_intensity": null, "raman_active": true, "kinetic_energy": "O 86%", "motion": "stretches As–O antisymmetrically"}, {"frequency_cm-1": 877, "symmetry": "Ag", "relative_intensity": null, "raman_active": true, "kinetic_energy": "O 79%, As 21%", "motion": "stretches As–O antisymmetrically"}, {"frequency_cm-1": 881, "symmetry": "Au", "relative_intensity": 87, "raman_active": false, "kinetic_energy": "O 80%, As 20%", "motion": "stretches As–O antisymmetrically"}]}, "ground_state": {"method": "r²SCAN", "program": "dft", "energy_above_hull_meV_per_atom": 0, "magnetic_order": "none"}, "notes_on_the_results": {"notes": ["The second strongest line, at 881 cm⁻¹, is 87% as strong as the strongest, so a small error could make them change places.", "The Born charges, as means over directions and each element's atoms, are 2.82 for Ba, 2.48 for Cd, 3.43 for As and −1.73 for O. A line's dipole needn't follow from the mean Born charges, since their principal values run from −3.03 to −1.10 for O."]}, "run_times": {"this_property": ["r²SCAN DFPT Γ-point phonons, permittivity and Born charges with their ground state (22 atoms, 36 k-points, further k-points of its own for the field's response): 51 s on 16 vCPUs (AMD EPYC)."]}}